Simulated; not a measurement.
{"formula": "Mg2IrAg", "space_group": "P4/mmm", "property": "relaxed structure and formation energy", "method": {"name": "r²SCAN", "program": "our DFT code", "known_error": "On alloys and other crystals with few anions or none in our tests, it missed measured formation enthalpies by 0.05 eV per atom and volumes by 1.5% on average. Its competing phases and elements may have used any of our builds. Put on one zero, their energies agreed within 0.13 meV per atom in nine of ten, but about one magnetic run in fifty ended in another state."}, "notes": ["A learned potential took the relaxation's first steps, and DFT finished it. No distortion of lower symmetry was looked for, except any that an order of spins or orbitals brings, so the crystal may be unstable against one.", "The values with spin–orbit coupling rest on a further run, with no atom moved. All the others leave it out. In our tests on six compounds, our DFT code and VASP differed by 0.01 eV per atom on average in the coupling's effect on the formation energy.", "The hull is built from a list of measured and predicted phases of these elements, in the same method. Most of those were relaxed by a learned potential and then loosely by DFT, which in a few left the potential's cell as it was.", "In our tests the cohesive energies of 22 transition metals missed by 0.4 eV per atom on average, and a compound carries its elements' errors in proportion.", "The states at the Fermi level are averaged over about 0.1 eV.", "The formation energy is relative to hcp Mg, fcc Ir and fcc Ag."], "structure": {"cell": {"a": 4.484, "c": 3.176}, "sites": [["Mg", "2e", 0, 0.5, 0.5], ["Ir", "1a", 0, 0, 0], ["Ag", "1c", 0.5, 0.5, 0]], "relaxed_in": "r²SCAN", "before_relaxation": {"source": "a calculated one from the Open Quantum Materials Database", "space_group": "P4/mmm", "cell": {"a": 4.524, "c": 3.193}, "sites": [["Mg", "2e", 0, 0.5, 0.5], ["Ir", "1a", 0, 0, 0], ["Ag", "1c", 0.5, 0.5, 0]]}}, "values": {"formation_energy_eV_per_atom": -0.295, "energy_above_hull_meV_per_atom": 13, "cohesive_energy_eV_per_atom": 3.65, "band_gap_eV": 0.0, "states_at_fermi_level_per_eV_per_atom": 0.29, "unenhanced_sommerfeld_coefficient_mJ_per_K2_per_mol_of_atoms": 0.68, "density_g_per_cm3": 9.07, "volume_Å3_per_atom": 15.96, "magnetic_order": "none", "formation_energy_with_spin_orbit_eV_per_atom": -0.281, "band_gap_with_spin_orbit_eV": 0.0, "states_at_fermi_level_with_spin_orbit_per_eV_per_atom": 0.3, "dimensions_of_bonding": 3, "is_polar": false, "nearest_neighbours_Å": {"Mg–Ag": 2.75, "Mg–Ir": 2.75}, "neighbours": {"Mg": "4 Ir at 2.75 Å, 4 Ag at 2.75 Å and 6 Mg (4 at 3.17 and 2 at 3.18 Å)", "Ir": "8 Mg at 2.75 Å, 4 Ag at 3.17 Å and 2 Ir at 3.18 Å", "Ag": "8 Mg at 2.75 Å, 4 Ir at 3.17 Å and 2 Ag at 3.18 Å"}, "lowest_mixture_of_other_formulas": [{"formula": "MgAg", "space_group": "Pm-3m", "share_of_atoms": 0.5, "formation_energy_eV_per_atom": -0.211, "structure_is_from": "the Materials Project"}, {"formula": "MgIr", "space_group": "Cmce", "share_of_atoms": 0.5, "formation_energy_eV_per_atom": -0.401, "structure_is_from": "the Materials Project"}], "energy_above_that_mixture_meV_per_atom": 11}, "notes_on_the_results": {"notes": ["The crystal lies 13 meV per atom above another structure of this formula, one from OQMD in space group P4/mmm too but with its atoms arranged differently. That structure has a formation energy of −0.308 eV per atom and 16.3 Å³ per atom, and is listed with 4 atoms in its primitive cell. On its own mesh of k-points, that structure's gap is zero in r²SCAN.", "No lower state came from starting with parallel spins."]}, "run_times": {"relaxation_and_ground_state": ["The learned potential PET-MAD, first guess at the structure, which DFT may not use (4 atoms): 14 s on 4 vCPUs (AMD EPYC).", "Our DFT code, r²SCAN single point, 4 runs (4 atoms): from 7 s (504 k-points, light settings) to 10 s (175 k-points, spin-polarised) on 4 vCPUs (Intel Xeon), summing to 34 s.", "Our DFT code, r²SCAN relaxation (4 atoms, 588 k-points, 5 steps): 9 s on 4 vCPUs (Intel Xeon).", "Our DFT code, r²SCAN relaxation (4 atoms, 3,328 k-points, 4 steps): 7 s on 16 vCPUs (AMD EPYC).", "Our DFT code, r²SCAN single point with band energies (4 atoms, 648 k-points, bands at 312 k-points): 18 s on 4 vCPUs (Intel Xeon).", "Our DFT code, r²SCAN single point with density of states (4 atoms, 2,662 k-points): 20 s on 4 vCPUs (Intel Xeon).", "Our DFT code, r²SCAN+SOC single point with density of states (4 atoms, 2,662 k-points): 10 s on 16 vCPUs (AMD EPYC).", "Together these used 11 vCPU-minutes."]}}